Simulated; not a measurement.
{"formula": "Nb2Ru3Zn2", "space_group": "C2/m", "property": "plasma frequency and Fermi velocity", "method": {"name": "r²SCAN", "program": "The DFT code and BoltzTraP2 26.3.1", "known_error": "In our tests on 28 metals, its plasma frequencies missed the measured ones by 13% in the median and were mostly too high, most of all in the magnets Fe and FeSn, at 1.7 and 2.6 times the measured."}, "notes": ["BoltzTraP2 interpolated the bands from 11468 irreducible k-points. The sums over the Fermi surface are at 300 K, without spin–orbit coupling. The plasma frequency is Drude's, unscreened. All electrons are taken to have one mean free path λ, which isn't calculated. Correlations that make electrons heavier are left out."], "structure": {"cell": {"a": 7.621, "b": 4.4, "c": 7.196, "beta": 118.38}, "sites": [["Nb", "4i", 0.2599, 0, 0.8379], ["Ru", "2a", 0, 0, 0], ["Ru", "4i", 0.4483, 0, 0.2563], ["Zn", "4i", 0.1806, 0, 0.4069]], "relaxed_in": "r²SCAN", "starting_structure": "a calculated one from the Alexandria database"}, "values": {"plasma_frequency_eV": 3.03, "rms_fermi_velocity_1e5_m_per_s": 3.29, "resistivity_times_mean_free_path_1e-16_ohm_m2": 20.3, "lowest_plasma_frequency_eV": 2.7, "highest_plasma_frequency_eV": 3.61, "resistivity_times_mean_free_path_along_best_axis_1e-16_ohm_m2": 14.5, "resistivity_times_mean_free_path_along_worst_axis_1e-16_ohm_m2": 26.4}, "ground_state": {"method": "r²SCAN", "program": "dft", "energy_above_hull_meV_per_atom": 80, "magnetic_order": "none"}, "notes_on_the_results": {"notes": ["The plasma frequency is 3.61 eV at 7° from [101] and 2.70 across that direction, with a root mean square of 3.03. On their own k-mesh, these sums have 0.49 states per eV and atom at the Fermi level.", "The resistivity times λ is 14.5 × 10⁻¹⁶ Ω m² at 9° from [101], 24.5 along b and 26.4 at 5° from [10−1], with a harmonic mean of 20.3."]}, "run_times": {"this_property": ["r²SCAN single point with band energies, 15 runs (7 atoms, 405 k-points): from 7 s (bands at 320 k-points) to 28 s (bands at 1,397 k-points) on 16 vCPUs, summing to 3.8 min.", "BoltzTraP2, band interpolation and Boltzmann transport, 3 runs (7 atoms): from 5 s (4 bands, 189 irreducible k-points) to 12 s (4 bands, 1,397 irreducible k-points) on 4 vCPUs (AMD EPYC), summing to 22 s.", "BoltzTraP2, band interpolation and Boltzmann transport, 2 runs (7 atoms, 4 bands): 54 s (3,961 irreducible k-points) and 6.5 min (11,468 irreducible k-points) on 32 vCPUs (AMD EPYC).", "Together these used 5.0 vCPU-hours."]}}